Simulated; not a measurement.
{"defect": "interstitial Si", "place": "1.5 Å into the Si from interface 1, the (001) interface of Si₀.₇₅Ge₀.₂₅ under Si", "stack": "Si₀.₇₅Ge₀.₂₅ on Si(001)", "series": ["interstitial Si in a stack of Si₀.₇₅Ge₀.₂₅ on Si(001), by its depth at interface 1, the (001) interface of Si₀.₇₅Ge₀.₂₅ under Si"], "model": "The clean cell has 240 atoms and is 12.2 × 12.2 Å in the plane. It repeats 17 Å of Si₀.₇₅Ge₀.₂₅ and 16 Å of Si, with no vacuum. The cell is a coherent (001) superlattice of 17 Å of Si₀.₇₅Ge₀.₂₅ and 16 Å of Si, with Si's r²SCAN lattice constant in the plane (a = 5.444 Å). The Si₀.₇₅Ge₀.₂₅ is compressed by 0.9%. The alloy is quasi-random, with nearly its mean composition in each plane, and its band edges are those of a small cell that was chosen to match larger random ones'. It was built from the ideal lattices, and r²SCAN relaxed its atoms and, with the alloy ordered, its period.", "method": "Plane-wave PAW DFT in our DFT code, with waves that fade out about a cutoff of 510 eV and end at 561, the one k-point (¼, ¼, ¼) and 0.01 eV of Gaussian smearing. The meta-GGA r²SCAN and the screened hybrid HSE06 each relaxed all the atoms, at a fixed lattice. The learned potential PET-MAD, which knows no charge, relaxed 68 starts near this site and proposed 26 forms. Rough neutral single points, and then the relaxed states' orbitals, suggested which charges could be stable with the Fermi level between about -0.3 and 1.1 eV on HSE06's scale below. No charge past ±4 was tried, nor past ±2 in a cell that differs from the clean one only by an O atom or an added H. r²SCAN relaxed the likeliest forms, and some that were built by rule, with the charge +4, +3, +2, +1 or 0. In each charge that it held, it also relaxed any new form among the lowest two that another learned potential found from those forms and 32 or more distortions. That search had two rounds, whose starts and forms are counted together, repeats included. The second had more and other distortions, and handed up to twice as many forms to r²SCAN. HSE06 relaxed the lowest of them and further starts, with the charge +2, +1 or 0. Each charge's lowest state was then solved again, in every functional, with a free spin and a search for lower electronic states. A charge counts only if it stays at the defect. Its periodic images are removed by this study's own solution of Komsa and Pasquarello's model, with a Gaussian charge and a fitted dipole between layers of calculated permittivity, lined up at the far atoms. As a check, HSE06 relaxed each state again in a cell of twice the area, without that search. A layer's band edges are calculated apart, in the same functional on a k-mesh, and lined up by the potential at its inner atoms. They are the bulk material's, and lack a thin layer's confinement, though a monolayer's are those of the lone sheet. A crystal's have r²SCAN's shift from spin–orbit coupling, which nothing else has, and a glass's lie in the tails of its bands. No energy has vibrations or temperature.", "known_errors": "Against 10 measured levels of dangling bonds at Si and SiC under SiO₂, HSE06 was 0.58 eV off on average (28% of the gap). That failed our check, as it did no better between like cases than predicting no change. On Si its +1/0 levels were on average 0.31 eV too low (28%), and its 0/−1 levels 0.13 eV too high (12%). On SiC those of a C adatom over a second-layer C, which may not be the measured centre, were 2.01 eV too high (62%). Against 46 measured levels of main-group defects in bulk crystals, placed in the middle of such stacks' channels, HSE06 gave a value for 43, and was 0.13 eV off on average (7% of the gap). That missed our marks, but beat predicting no change between like cases. Against 24 measured levels of transition metals placed likewise, HSE06 was 0.18 eV off on average (13% of the gap). That passed our check. Against 7 measured valence offsets of heterojunctions, HSE06 was 0.12 eV off on average (23% of their size). That missed our marks, but beat predicting no change between like cases. HSE06's isotropic hyperfine couplings were a median of 22% from 9 measured ones. That missed our marks, but beat predicting no change between like cases. This stack's HSE06 barrier for holes from Si₀.₇₅Ge₀.₂₅ into Si, as a mean over its interfaces, is 0.04 eV (21%) over the median of 4 laboratories' measurements. A 4×4 k-mesh moved r²SCAN's formation energies of seven defects by up to 0.03 eV (about 1%) in a stack on Si that is 12 Å wide, and a Si vacancy's by 0.18 eV (about 5%) in one of 11 Å. The search for forms had one round unless the method says two, and it can miss a lower one, above all in a glass. After one round, a harder search put some charge over 0.1 eV lower in r²SCAN in 18 of 70 random defects, by 0.55 eV on average (19% of those formation energies) and up to 1.3. After two, a third round did so in 8 of 50 others, by 0.47 eV on average (23% of those formation energies) and up to 1.0. A state with fewer than two unpaired electrons had our DFT code's light search for lower electronic states, and its standard one lowered none of 180 such states. In 139 defects, VASP's r²SCAN levels on the same structures differed by 0.02 eV on average (0.8% of the first layer's HSE06 gap).", "notes": ["In HSE06's charge +2 and 0 the added atom has displaced one of the stack's own, which leaves Si121 or Si127 as the interstitial. ", "In HSE06's charge +1 the added atom has pushed one of the stack's own over 2 Å away. The place given is the added atom's, and the trap may lie several Å from it.", "In charge +1 it lies 0.7 Å into the Si₀.₇₅Ge₀.₂₅ from interface 1, the (001) interface of Si₀.₇₅Ge₀.₂₅ under Si."], "conventions": "Edges, levels and orbitals count from each functional's own valence edge of Si₀.₇₅Ge₀.₂₅, where that layer comes nearest to the defect. A formation energy has the Fermi level there, and exchanges atoms with Si. A solid element has its r²SCAN structure, a dense k-mesh, and no spin unless it's Cr, Mn, Fe, Co or Ni. Atoms keep their numbers in the clean stack. The near atoms' places count from the defect's centre, with z across the layers. Each is at its periodic image nearest that, so a bond may cross the cell's edge. An IAO charge is an atom's charge in our DFT code's intrinsic atomic orbitals. A distortion includes any shift of whole layers against each other, which so small a cell can exaggerate.", "band_edges_eV": {"HSE06": {"Si₀.₇₅Ge₀.₂₅": {"valence": 0.0, "conduction": 0.91}, "Si": {"valence": -0.26, "conduction": 0.86}}, "HISS": {"Si₀.₇₅Ge₀.₂₅": {"valence": 0.0, "conduction": 1.17}, "Si": {"valence": -0.28, "conduction": 1.12}}, "TASK": {"Si₀.₇₅Ge₀.₂₅": {"valence": 0.0, "conduction": 0.83}, "Si": {"valence": -0.25, "conduction": 0.75}}, "r²SCAN": {"Si₀.₇₅Ge₀.₂₅": {"valence": 0.0, "conduction": 0.57}, "Si": {"valence": -0.24, "conduction": 0.52}}, "G₀W₀ from HSE06, in the bulk crystal, on HSE06's scale, with no like correction to the defect's levels": {"known_error": "G₀W₀'s edges aren't shown to be better than the hybrids'. It has no vertex terms or vibrations, its gap of Si is 1.41 eV, or 26% over the 1.12 measured at room temperature, and a start from r²SCAN made seven crystals' gaps 6 to 15% narrower.", "Si₀.₇₅Ge₀.₂₅": {"valence": -0.55, "conduction": 0.62}, "Si": {"valence": -0.81, "conduction": 0.6}}}, "lowest held charges as the Fermi level rises through the gap of Si₀.₇₅Ge₀.₂₅": {"HSE06": ["+2", "0"], "HISS": ["+2", "0"], "TASK": ["+2", "0"], "r²SCAN": ["+2", "0"]}, "charge_transition_levels": [{"charges": "+2/+1", "eV": {"HSE06": 0.48, "HISS": 0.61, "TASK": 0.35, "r²SCAN": 0.26}, "against Si₀.₇₅Ge₀.₂₅": {"in the gap": ["HSE06", "HISS", "TASK", "r²SCAN"]}, "in_HSE06": {"both_charges_can_be_the_lowest": false, "mass_weighted_distortion_angstrom_root_u": 17.4, "note": "The two charges differ in their bonds, so the distortion and any relaxation energy include that rebonding, which may have a barrier.", "from the edges of Si₀.₇₅Ge₀.₂₅, eV": {"over_valence": 0.48, "under_conduction": 0.43}, "from the edges of Si, eV": {"over_valence": 0.74, "under_conduction": 0.38}, "at the fixed atoms of charge +1": {"vertical_level_eV": 0.1, "relaxation_energy_eV": 0.38}, "eV in a cell of twice the area": 0.42}}, {"charges": "+2/0", "eV": {"HSE06": 0.39, "HISS": 0.54, "TASK": 0.28, "r²SCAN": 0.24}, "against Si₀.₇₅Ge₀.₂₅": {"in the gap": ["HSE06", "HISS", "TASK", "r²SCAN"]}, "in_HSE06": {"both_charges_can_be_the_lowest": true, "mass_weighted_distortion_angstrom_root_u": 18.0, "note": "The two charges differ in their bonds, so the distortion and any relaxation energy include that rebonding, which may have a barrier.", "from the edges of Si₀.₇₅Ge₀.₂₅, eV": {"over_valence": 0.39, "under_conduction": 0.52}, "from the edges of Si, eV": {"over_valence": 0.65, "under_conduction": 0.47}, "eV in a cell of twice the area": 0.37}}, {"charges": "+1/0", "eV": {"HSE06": 0.3, "HISS": 0.46, "TASK": 0.21, "r²SCAN": 0.22}, "against Si₀.₇₅Ge₀.₂₅": {"in the gap": ["HSE06", "HISS", "TASK", "r²SCAN"]}, "in_HSE06": {"both_charges_can_be_the_lowest": false, "mass_weighted_distortion_angstrom_root_u": 18.8, "note": "The two charges differ in their bonds, so the distortion and any relaxation energy include that rebonding, which may have a barrier.", "from the edges of Si₀.₇₅Ge₀.₂₅, eV": {"over_valence": 0.3, "under_conduction": 0.61}, "from the edges of Si, eV": {"over_valence": 0.56, "under_conduction": 0.56}, "at the fixed atoms of charge 0": {"vertical_level_eV": -0.2, "relaxation_energy_eV": 0.5}, "eV in a cell of twice the area": 0.32}}], "U = E(q+1) + E(q−1) − 2E(q), in eV, by q": {"+1": {"HSE06": -0.18, "HISS": -0.16, "TASK": -0.13, "r²SCAN": -0.04}}, "charge_states": [{"charge": "+2", "formation_energy_eV": {"HSE06": 3.3, "HISS": 3.45, "r²SCAN": 3.63}, "in_HSE06": {"net_spin_moment_mu_B": 0, "atoms": [{"atom": "Si241", "bonds_angstrom": {"Si117": 2.357, "Ge106": 2.4, "Si102": 2.418, "Si127": 2.418}, "bond_angles_degrees": [108.0, 108.5, 109.2, 109.4, 109.8, 111.8], "iao_charge": 0.04}, {"atom": "Si92", "bonds_angstrom": {"Si109": 2.34, "Si90": 2.349, "Si81": 2.356, "Si117": 2.36}, "bond_angles_degrees": [108.5, 108.8, 108.9, 109.5, 110.3, 110.8], "iao_charge": 0.01, "iao_charge_in_the_clean_stack": 0.0}, {"atom": "Si102", "bonds_angstrom": {"Ge111": 2.404, "Si241": 2.418, "Si136": 2.422, "Si132": 2.424, "Si121": 2.451}, "iao_charge": 0.04, "iao_charge_in_the_clean_stack": 0.0}, {"atom": "Si97", "bonds_angstrom": {"Si82": 2.344, "Si107": 2.355, "Si117": 2.359, "Si87": 2.36}, "bond_angles_degrees": [108.0, 108.3, 108.6, 109.4, 110.8, 111.6], "iao_charge": 0.01, "iao_charge_in_the_clean_stack": 0.0}, {"atom": "Si112", "bonds_angstrom": {"Si130": 2.346, "Si110": 2.348, "Si122": 2.353, "Si117": 2.355}, "bond_angles_degrees": [108.4, 108.5, 109.0, 109.6, 110.3, 111.0], "iao_charge": 0.0, "iao_charge_in_the_clean_stack": 0.0}, {"atom": "Si117", "bonds_angstrom": {"Si112": 2.355, "Si241": 2.357, "Si97": 2.359, "Si92": 2.36}, "bond_angles_degrees": [108.4, 108.4, 109.1, 109.1, 110.8, 111.0], "iao_charge": 0.01, "iao_charge_in_the_clean_stack": 0.02}, {"atom": "Ge106", "bonds_angstrom": {"Si96": 2.394, "Si113": 2.395, "Si241": 2.4, "Si94": 2.401}, "bond_angles_degrees": [108.1, 108.3, 109.1, 109.6, 110.7, 111.0], "iao_charge": -0.08, "iao_charge_in_the_clean_stack": -0.09}, {"atom": "Ge111", "bonds_angstrom": {"Si109": 2.377, "Si101": 2.385, "Si129": 2.385, "Si102": 2.404}, "bond_angles_degrees": [106.0, 106.1, 108.1, 110.7, 112.7, 112.8], "iao_charge": -0.09, "iao_charge_in_the_clean_stack": -0.09}], "new_bonds_angstrom": {"Si92–Si117": 2.36, "Si97–Si117": 2.36, "Si102–Ge111": 2.4, "Si102–Si121": 2.45, "Si102–Si132": 2.42, "Si102–Si136": 2.42, "Si102–Si241": 2.42, "Ge106–Si241": 2.4, "Si112–Si117": 2.35, "Si117–Si241": 2.36, "Si121–Si127": 2.47, "Si121–Si142": 2.47, "Si121–Si146": 2.47, "Si127–Si241": 2.42}, "broken_bonds_angstrom": {"Si92–Si102": 4.53, "Si97–Si102": 5.97, "Si102–Si112": 4.53, "Si102–Si117": 3.9, "Ge106–Si117": 3.89, "Ge111–Si121": 4.86, "Si117–Si121": 4.58, "Si117–Si127": 3.89, "Si121–Si132": 2.77, "Si121–Si136": 2.78}, "largest_move_of_a_host_atom_angstrom": {"within 5 Å": 3.87, "beyond": 0.12}, "included_correction_for_periodic_images_eV": 0.1, "near_atoms_angstrom": {"Si127": [0.51, -0.98, 0.76], "Si241": [-1.4, -1.6, -0.59], "Si137": [-0.16, 0.86, 2.19], "Si114": [2.33, -0.36, -0.62], "Si117": [-2.01, 0.22, -1.95], "Si122": [-0.79, 2.66, 0.79], "Si107": [1.64, 1.44, -1.96], "Si121": [-1.39, -1.62, 2.2], "Si112": [-2.61, 2.02, -0.56], "Si97": [-0.17, 0.78, -3.31], "Si118": [1.05, 3.25, -0.56], "Si134": [1.07, -2.86, 2.19], "Si102": [-3.29, -2.26, 0.78], "Ge106": [-0.79, -3.48, -1.96], "Si104": [2.83, -2.22, -1.94], "Si124": [4.08, 0.2, 0.85], "Si142": [-2.03, 0.29, 3.63], "Si132": [-3.87, -0.39, 2.21], "Si94": [1.06, -2.82, -3.35], "Si130": [-4.41, 1.44, 0.84], "Si87": [0.41, -1.02, -4.72], "Si92": [-3.82, -0.42, -3.32], "Si113": [-0.19, -5.32, -0.54], "Si136": [-2.63, -4.11, 2.19], "Si110": [-3.25, 3.83, -1.92], "Si82": [-0.77, 2.59, -4.67], "Si96": [-2.67, -4.04, -3.33], "Ge111": [-5.14, -2.9, -0.62], "Si109": [-5.64, -1.01, -1.96], "Si81": [-3.23, -2.23, -4.71], "Si129": [5.26, -3.47, 0.87], "Si90": [-4.46, 1.39, -4.67], "Si101": [-4.44, -4.74, -1.97]}}, "change of HSE06's formation energy in a cell of twice the area, eV": 0.06, "higher_forms_without_the_electronic_search": {"r²SCAN": [{"eV_higher": 0.05, "net_spin_moment_mu_B": 0, "new_bonds_angstrom": {"Si92–Si117": 2.42, "Si97–Si117": 2.37, "Si102–Si109": 2.45, "Si102–Si121": 2.46, "Si102–Si130": 2.47, "Ge106–Si241": 2.4, "Si112–Si117": 2.43, "Si117–Si241": 2.42, "Si121–Si241": 2.41, "Si127–Si241": 2.35}, "broken_bonds_angstrom": {"Si92–Si102": 2.81, "Si97–Si102": 4.84, "Si102–Si112": 2.76, "Ge106–Si117": 3.87, "Si117–Si121": 4.03, "Si117–Si127": 3.89}}, {"eV_higher": 0.09, "net_spin_moment_mu_B": 0, "new_bonds_angstrom": {"Si102–Si241": 2.42, "Ge106–Si241": 2.4, "Si107–Si117": 2.46, "Si117–Si122": 2.46, "Si121–Si241": 2.35, "Si127–Si241": 2.42}, "broken_bonds_angstrom": {"Ge106–Si117": 4.54, "Si117–Si121": 4.52}}, {"eV_higher": 0.15, "net_spin_moment_mu_B": 0, "new_bonds_angstrom": {"Ge93–Si241": 2.49, "Si97–Si241": 2.47, "Si112–Si241": 2.47, "Si118–Si241": 2.47}}]}}, {"charge": "+1", "formation_energy_eV": {"HSE06": 3.78, "HISS": 4.07, "r²SCAN": 3.89}, "in_HSE06": {"net_spin_moment_mu_B": 1, "atoms": [{"atom": "Si241", "bonds_angstrom": {"Si127": 2.342, "Ge106": 2.414, "Si121": 2.453, "Si117": 2.479, "Si102": 2.489}, "iao_charge": 0.06}, {"atom": "Si92", "bonds_angstrom": {"Si90": 2.344, "Si81": 2.353, "Si109": 2.366, "Si117": 2.377}, "bond_angles_degrees": [108.6, 108.7, 108.8, 109.9, 110.1, 110.7], "iao_charge": 0.01, "iao_charge_in_the_clean_stack": 0.0}, {"atom": "Si102", "bonds_angstrom": {"Si117": 2.415, "Si121": 2.434, "Si130": 2.435, "Si241": 2.489, "Si112": 2.499, "Si132": 2.561}, "iao_charge": 0.07, "iao_charge_in_the_clean_stack": 0.0}, {"atom": "Si97", "bonds_angstrom": {"Si82": 2.338, "Si117": 2.345, "Si107": 2.349, "Si87": 2.355}, "bond_angles_degrees": [105.5, 106.6, 107.8, 110.5, 111.6, 114.3], "iao_charge": -0.01, "iao_charge_in_the_clean_stack": 0.0}, {"atom": "Ge106", "bonds_angstrom": {"Si96": 2.391, "Si94": 2.404, "Si113": 2.406, "Si241": 2.414}, "bond_angles_degrees": [107.0, 108.6, 109.9, 110.2, 110.4, 110.7], "iao_charge": -0.1, "iao_charge_in_the_clean_stack": -0.09}, {"atom": "Si117", "bonds_angstrom": {"Si97": 2.345, "Si92": 2.377, "Si102": 2.415, "Si241": 2.479, "Si112": 2.486}, "iao_charge": 0.05, "iao_charge_in_the_clean_stack": 0.02}, {"atom": "Si121", "bonds_angstrom": {"Si136": 2.339, "Ge111": 2.426, "Si102": 2.434, "Si132": 2.452, "Si241": 2.453}, "iao_charge": 0.06, "iao_charge_in_the_clean_stack": 0.02}, {"atom": "Si127", "bonds_angstrom": {"Si241": 2.342, "Si137": 2.346, "Si114": 2.355, "Si134": 2.362}, "bond_angles_degrees": [107.9, 108.6, 109.2, 109.9, 110.3, 110.8], "iao_charge": 0.0, "iao_charge_in_the_clean_stack": 0.0}], "new_bonds_angstrom": {"Si92–Si117": 2.38, "Si97–Si117": 2.34, "Si102–Si121": 2.43, "Si102–Si130": 2.43, "Si102–Si132": 2.56, "Si102–Si241": 2.49, "Ge106–Si241": 2.41, "Si112–Si117": 2.49, "Si117–Si241": 2.48, "Si121–Si241": 2.45, "Si127–Si241": 2.34}, "broken_bonds_angstrom": {"Si92–Si102": 3.1, "Si97–Si102": 4.72, "Ge106–Si117": 3.86, "Si117–Si121": 4.18, "Si117–Si127": 3.96}, "largest_move_of_a_host_atom_angstrom": {"within 5 Å": 2.45, "beyond": 0.15}, "hirshfeld_spins": {"Si102": 0.21, "Si117": 0.06, "Si121": 0.05, "Si130": 0.05}, "hyperfine_couplings_MHz": [{"atom": "Si102", "isotope": "Si-29", "isotropic": -73.8, "principal_values": [-140.6, -40.6, -40.1]}, {"atom": "Si117", "isotope": "Si-29", "isotropic": -55.6, "principal_values": [-64.8, -51.2, -50.8]}, {"atom": "Si130", "isotope": "Si-29", "isotropic": -47.6, "principal_values": [-53.9, -45.0, -43.8]}, {"atom": "Si121", "isotope": "Si-29", "isotropic": -46.7, "principal_values": [-53.3, -43.9, -43.0]}], "localised_orbitals": [{"eV": 0.09, "spin": "up", "filling": 1.0, "share_on_the_near_atoms": 0.54, "largest_shares": {"Si102": 0.2, "Si117": 0.05, "Si121": 0.05, "Si130": 0.05}}], "included_correction_for_periodic_images_eV": 0.04, "near_atoms_angstrom": {"Si127": [0.45, -1.0, 0.85], "Si241": [-1.35, -1.61, -0.51], "Si114": [2.25, -0.4, -0.55], "Si137": [-0.17, 0.81, 2.2], "Si117": [-1.91, 0.22, -2.08], "Si122": [-0.76, 2.63, 0.84], "Si107": [1.67, 1.43, -1.92], "Si112": [-2.58, 2.04, -0.53], "Si118": [1.05, 3.25, -0.55], "Si102": [-3.45, -0.29, -0.29], "Si97": [-0.06, 0.81, -3.38], "Si134": [1.03, -2.85, 2.2], "Ge106": [-0.79, -3.47, -1.95], "Si104": [2.83, -2.2, -1.92], "Si121": [-3.19, -2.38, 0.92], "Si142": [-1.98, 0.2, 3.58], "Si124": [4.03, 0.19, 0.86], "Si132": [-3.82, -0.41, 2.24], "Si94": [1.07, -2.83, -3.33], "Si130": [-4.49, 1.54, 0.93], "Si87": [0.44, -1.05, -4.74], "Si92": [-3.81, -0.42, -3.37], "Si113": [-0.18, -5.3, -0.52], "Si136": [-2.57, -4.19, 2.28], "Si82": [-0.76, 2.62, -4.69], "Ge111": [-5.06, -2.93, -0.52], "Si96": [-2.66, -4.04, -3.32], "Si109": [-5.57, -1.01, -1.89], "Si81": [-3.22, -2.24, -4.73], "Si90": [-4.46, 1.4, -4.69]}}, "change of HSE06's formation energy in a cell of twice the area, eV": 0.0, "higher_forms_without_the_electronic_search": {"r²SCAN": [{"eV_higher": 0.04, "net_spin_moment_mu_B": 1, "new_bonds_angstrom": {"Si107–Si241": 2.41, "Si114–Si241": 2.5, "Si118–Si241": 2.51, "Si122–Si241": 2.41, "Si127–Si241": 2.41, "Si137–Si241": 2.54}}]}}, {"charge": "0", "formation_energy_eV": {"HSE06": 4.08, "HISS": 4.53, "r²SCAN": 4.11}, "in_HSE06": {"net_spin_moment_mu_B": 0, "atoms": [{"atom": "Si241", "bonds_angstrom": {"Si117": 2.314, "Si127": 2.388, "Si114": 2.449, "Si137": 2.471}, "bond_angles_degrees": [62.1, 62.8, 112.6, 113.0, 117.5, 117.6], "iao_charge": -0.08}, {"atom": "Si117", "bonds_angstrom": {"Si241": 2.314, "Si121": 2.336, "Si102": 2.35, "Ge106": 2.383}, "bond_angles_degrees": [78.0, 110.6, 111.7, 113.3, 118.9, 119.5], "iao_charge": 0.0, "iao_charge_in_the_clean_stack": 0.02}, {"atom": "Si127", "bonds_angstrom": {"Si134": 2.333, "Si241": 2.388, "Si137": 2.506, "Si114": 2.522}, "bond_angles_degrees": [59.8, 60.6, 109.0, 112.6, 117.3, 118.4], "iao_charge": -0.03, "iao_charge_in_the_clean_stack": 0.0}], "new_bonds_angstrom": {"Si114–Si241": 2.45, "Si117–Si241": 2.31, "Si127–Si241": 2.39, "Si137–Si241": 2.47}, "broken_bonds_angstrom": {"Si117–Si127": 3.92}, "largest_move_of_a_host_atom_angstrom": {"within 5 Å": 1.4, "beyond": 0.17}, "included_correction_for_periodic_images_eV": 0.0, "near_atoms_angstrom": {"Si241": [0.0, 0.0, 0.0], "Si117": [-1.53, -1.61, -0.64], "Si127": [1.52, -0.77, 1.68], "Si114": [2.33, -0.33, -0.67], "Si137": [-0.22, 0.95, 2.27], "Si122": [-0.81, 2.67, 0.77], "Si102": [-2.12, 0.2, -2.02], "Si107": [1.61, 1.47, -1.98], "Si112": [-2.63, 2.01, -0.57], "Si97": [-0.22, 0.79, -3.31], "Si118": [1.05, 3.26, -0.55], "Si134": [1.1, -2.97, 2.32], "Si121": [-3.22, -2.22, 0.86], "Ge106": [-0.8, -3.46, -1.95], "Si104": [2.79, -2.24, -1.93], "Si142": [-2.02, 0.17, 3.57], "Si124": [4.03, 0.16, 0.9]}}, "change of HSE06's formation energy in a cell of twice the area, eV": 0.02, "higher_forms_without_the_electronic_search": {"HSE06": [{"eV_higher": 0.2, "net_spin_moment_mu_B": 0, "new_bonds_angstrom": {"Si92–Si117": 2.34, "Si97–Si117": 2.34, "Si102–Si121": 2.43, "Si102–Si130": 2.43, "Si102–Si132": 2.44, "Si102–Si241": 2.35, "Ge106–Si241": 2.42, "Si112–Si117": 2.54, "Si117–Si241": 2.53, "Si121–Si241": 2.47, "Si127–Si241": 2.32}, "broken_bonds_angstrom": {"Si92–Si102": 3.39, "Si97–Si102": 4.59, "Ge106–Si117": 3.85, "Si117–Si121": 4.18, "Si117–Si127": 4.03}}], "r²SCAN": [{"eV_higher": 0.03, "net_spin_moment_mu_B": 0, "new_bonds_angstrom": {"Si97–Si241": 2.41, "Si102–Si241": 2.38, "Si107–Si241": 2.37, "Si112–Si241": 2.38, "Si118–Si241": 2.38, "Si122–Si241": 2.37}}]}}], "charges_tried_and_not_held": {"r²SCAN": {"+4": "a hole lay in the stack's own filled states, wholly or in part", "+3": "a hole lay in the stack's own filled states, wholly or in part"}}, "agreement_of_the_functionals": {"formation_energies_of_one_sign": "3 of 3"}, "run_times": ["r²SCAN relaxation in our DFT code (240 atoms): 38 s on 16 vCPUs (AMD EPYC).", "search of the defect's forms with the learned potential PET-MAD, 2 runs (241 atoms): 340 to 441 s each on 16 vCPUs (AMD EPYC).", "r²SCAN single point with a search for lower states in our DFT code (240 atoms): 121 s on 16 vCPUs (AMD EPYC).", "r²SCAN rough single points on the proposed forms in our DFT code, 5 runs (241 atoms): 31 to 159 s each on 16 vCPUs (AMD EPYC 9755, Intel Xeon 6975P-C).", "r²SCAN relaxation in our DFT code, 38 runs (240 to 241 atoms): 9 to 24 s each on one H100.", "relaxations with a learned potential, and not DFT, 6 runs (241 atoms): 6 to 13 s each on one shared H100.", "r²SCAN single point with a search for lower states in our DFT code, 5 runs (241 atoms): 12 to 17 s each on one H100.", "HSE06 relaxation in our DFT code, 2 runs (240 to 480 atoms): 15 to 34 s each on one H200.", "HSE06 single point with a search for lower states in our DFT code (240 atoms): 36 s on one H200.", "HSE06 relaxation in our DFT code, 12 runs (241 to 481 atoms): 14 to 78 s each on one H100.", "HSE06 single point with a search for lower states in our DFT code, 5 runs (241 atoms): 38 to 52 s each on one H100.", "HISS single point with a search for lower states in our DFT code, 3 runs (241 atoms): 52 to 58 s each on one H100.", "HISS single point with a search for lower states in our DFT code (240 atoms): 59 s on one H200.", "TASK single point with a search for lower states in our DFT code, 3 runs (241 atoms): 12 to 18 s each on one H100.", "TASK single point with a search for lower states in our DFT code (240 atoms): 140 s on 16 vCPUs (AMD EPYC)."]}